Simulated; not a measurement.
{"formula": "Zr5Ge2", "space_group": "C2/c", "property": "relaxed structure and formation energy", "method": {"name": "r²SCAN", "program": "dft", "known_error": "On alloys and other crystals with few anions or none in our tests, it missed measured formation enthalpies by 0.05 eV per atom and volumes by 1.5% on average. Its competing phases and elements may have used any of our builds. Put on one zero, their energies agreed within 0.13 meV per atom in nine of ten, but about one magnetic run in fifty ended in another state."}, "notes": ["A learned potential took the relaxation's first steps, and DFT finished it. No distortion of lower symmetry was looked for, except any that an order of spins or orbitals brings, so the crystal may be unstable against one.", "The hull is built from a list of measured and predicted phases of these elements, in the same method. Most of those were relaxed by a learned potential and then loosely by DFT, which in a few left the potential's cell as it was.", "In our tests the cohesive energies of 22 transition metals missed by 0.4 eV per atom on average, and a compound carries its elements' errors in proportion.", "The states at the Fermi level are averaged over about 0.1 eV.", "A label such as Zr1 counts that element's sites, in the structure's order.", "The formation energy is relative to ω-Zr (lower in r²SCAN than its usual form) and diamond Ge.", "Our list of phases has no other structure of this formula, so none was compared."], "values": {"formation_energy_eV_per_atom": -0.584, "energy_above_hull_meV_per_atom": 107, "cohesive_energy_eV_per_atom": 5.76, "band_gap_eV": 0.0, "states_at_fermi_level_per_eV_per_atom": 0.74, "unenhanced_sommerfeld_coefficient_mJ_per_K2_per_mol_of_atoms": 1.74, "density_g_per_cm3": 6.76, "volume_Å3_per_atom": 21.1, "magnetic_order": "none", "dimensions_of_bonding": 3, "is_polar": false, "nearest_neighbours_Å": {"Zr–Ge": 2.72}, "neighbours": {"Zr1": "4 Ge at 2.72 Å and 8 Zr at 3.07 to 3.34 Å", "Zr2": "4 Ge at 2.80 to 3.18 Å and 9 Zr at 3.07 to 3.67 Å", "Zr3": "3 Ge (1 at 2.79, 1 at 2.80 and 1 at 2.82 Å) and 11 Zr at 3.05 to 3.82 Å", "Ge": "9 Zr at 2.72 to 3.18 Å"}, "shortest_distances_of_other_pairs_Å": {"Ge–Ge": 3.65}, "lowest_mixture_of_other_formulas": [{"formula": "Zr2Ge", "space_group": "I4/mcm", "share_of_atoms": 0.857, "formation_energy_eV_per_atom": -0.806, "structure_is_by_analogy": true}, {"formula": "Zr", "share_of_atoms": 0.143}], "energy_above_that_mixture_meV_per_atom": 107}, "structure": {"cell": {"a": 14.441, "b": 5.586, "c": 7.359, "beta": 95.68}, "sites": [["Zr", "4e", 0, 0.1462, 0.25], ["Zr", "8f", 0.0914, 0.3615, 0.9277], ["Zr", "8f", 0.2286, 0.0821, 0.3181], ["Ge", "8f", 0.1038, 0.1731, 0.5779]], "relaxed_in": "r²SCAN", "before_relaxation": {"source": "a calculated one from the Alexandria database", "space_group": "C2/c", "cell": {"a": 14.444, "b": 5.58, "c": 7.408, "beta": 95.47}, "sites": [["Zr", "4e", 0, 0.1511, 0.25], ["Zr", "8f", 0.0923, 0.3581, 0.9286], ["Zr", "8f", 0.2289, 0.0822, 0.3173], ["Ge", "8f", 0.1033, 0.1734, 0.5777]]}}, "notes_on_the_results": {"notes": ["No lower state came from starting with parallel or opposed spins."]}, "run_times": {"relaxation_and_ground_state": ["The learned potential PET-MAD, first guess at the structure, which DFT may not use (14 atoms): 23 s on 4 vCPUs (AMD EPYC).", "r²SCAN single point, 7 runs (14 atoms): from 18 s (192 k-points, light settings) to 73 s (120 k-points, spin-polarised, light settings) on 4 vCPUs (Intel Xeon), summing to 5.1 min.", "r²SCAN single point, 4 runs: from 6 s (14 atoms, 120 k-points, light settings) to 81 s (28 atoms, 96 k-points, spin-polarised, light settings) on 16 vCPUs (AMD EPYC), summing to 2.2 min.", "r²SCAN single point (28 atoms, 60 k-points, spin-polarised, light settings): 4 s on one H100 GPU.", "r²SCAN relaxation (14 atoms, 162 k-points, 7 steps): 80 s on 4 vCPUs (Intel Xeon Platinum 8488C).", "r²SCAN single point with band energies (14 atoms, 162 k-points, bands at 236 k-points): 15 s on 16 vCPUs (AMD EPYC).", "Together these used 67 vCPU-minutes and 4 s of an H100."]}}